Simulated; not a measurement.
{"formula": "C13H14N4O3S", "space_group": "P-1", "property": "effective masses", "method": {"name": "r²SCAN+rVV10 without spin–orbit coupling or phonons, as the bare bands' conductivity masses, averaged over each edge's carriers at 300 K", "program": "The DFT code and BoltzTraP2 26.3.1"}, "notes": ["A carrier's mass is the harmonic mean over directions.", "The distance to the next band is the least at one k-point, among the states within 0.1 eV of the edge.", "A density-of-states mass gives the effective density of states at 300 K, and can lie under the conductivity mass where a band isn't parabolic.", "Values are capped at 50 mₑ. A heavier mass is only rough, and the interpolation's noise can make it far too light.", "Coordinates of k are in the reciprocal axes of the conventional cell.", "The remaining notes are on the crystal's structure and ground state.", "In a crystal of molecules, the gap in r²SCAN+rVV10 was typically 35 to 45% narrower than by G₀W₀ in our tests."], "caution": "Some of these results are doubtful; see the notes after them.", "structure": {"cell": {"a": 6.971, "b": 7.16, "c": 13.842, "alpha": 99.8, "beta": 96.58, "gamma": 97.55}, "sites": [["C", "2i", 0.036, 0.2379, 0.1799], ["C", "2i", 0.0312, 0.1789, 0.3477], ["C", "2i", 0.0533, 0.0073, 0.6936], ["C", "2i", 0.0508, 0.9502, 0.8599], ["C", "2i", 0.0749, 0.3015, 0.2822], ["C", "2i", 0.0952, 0.072, 0.7951], ["C", "2i", 0.1894, 0.277, 0.8201], ["C", "2i", 0.2974, 0.7016, 0.1688], ["C", "2i", 0.3941, 0.9053, 0.1967], ["C", "2i", 0.42, 0.6965, 0.5832], ["C", "2i", 0.4315, 1.0008, 0.2953], ["C", "2i", 0.4743, 0.8124, 0.6843], ["C", "2i", 0.4695, 0.8272, 0.8566], ["H", "2i", 0.0704, 0.3363, 0.1306], ["H", "2i", 0.0632, 0.2277, 0.4271], ["H", "2i", 0.0879, 1.0013, 0.939], ["H", "2i", 0.1371, 0.4493, 0.3128], ["H", "2i", 0.1774, 0.6858, 0.1084], ["H", "2i", 0.2424, 0.6521, 0.2319], ["H", "2i", 0.2823, 0.7305, 0.5491], ["H", "2i", 0.3496, 0.5901, 0.7477], ["H", "2i", 0.3542, 0.5985, 0.9165], ["H", "2i", 0.402, 0.6111, 0.1415], ["H", "2i", 0.3892, 0.9312, 0.3547], ["H", "2i", 0.401, 0.5431, 0.584], ["H", "2i", 0.446, 0.8198, 0.9985], ["H", "2i", 0.5303, 0.7333, 0.5369], ["O", "2i", 0.0568, 0.735, 0.4072], ["O", "2i", 0.241, 0.3631, 0.9067], ["O", "2i", 0.2644, 0.1734, 0.5726], ["N", "2i", 0.2135, 0.3552, 0.7391], ["N", "2i", 0.4267, 0.7301, 0.761], ["N", "2i", 0.425, 0.7382, 0.9287], ["N", "2i", 0.4438, 0.9895, 0.1225], ["S", "2i", 0.1187, 0.2064, 0.6374]], "relaxed_in": "r²SCAN+rVV10", "starting_structure": "a measured one from the Crystallography Open Database"}, "values": {"electron_mass_mₑ": 3.5, "electron_masses_by_direction_mₑ": {"at 4° from b": 1.4, "at 4° from the normal to the ab plane": 14, "at 5° from the normal to the bc plane": 22}, "electron_density_of_states_mass_mₑ": 5.5, "effective_density_of_conduction_states_at_300_K_per_cm3": 3.2e+20, "conduction_bottom_at": "Γ", "distance_to_the_next_conduction_band_eV": 0.0, "hole_mass_mₑ": 20, "hole_masses_by_direction_mₑ": {"at 19° from [110]": 14, "at 14° from [101]": 17, "at 20° from [1−1−1]": "over 50"}, "hole_density_of_states_mass_mₑ": 12, "effective_density_of_valence_states_at_300_K_per_cm3": 1.1e+21, "valence_top_at": "zone-boundary point k = (0.5, 0, −0.5)", "distance_to_the_next_valence_band_eV": 0.0}, "ground_state": {"method": "r²SCAN+rVV10", "program": "dft", "energy_above_hull_meV_per_atom": 196, "magnetic_order": "none"}, "notes_on_the_results": {"notes": ["Holes, whose edge lies at the zone-boundary point k = (0.5, 0, −0.5): 13.6 mₑ at 19° from [110], 17.1 at 14° from [101] and 66 at 20° from [1−1−1], with a harmonic mean of 20.4. Their density-of-states mass, with all bands and valleys, is 12.5 mₑ. At the edge's own wavevector, the next band lies 0.05 eV lower. Among the states within 0.1 eV of the edge, that vertical distance falls to zero.", "HSE06 puts the valence top at zone-boundary point k = (0, 0.5, 0), so the holes' masses may differ from these.", "The remaining notes are on the crystal's structure and ground state.", "Its volume ends 6% smaller than in the measured structure from which it began. The calculation leaves out thermal and zero-point expansion."], "on_the_method": {"known_error": "We have no test on crystals of molecules or on bands as narrow as its electrons' and holes', whose masses depend strongly on the functional, and whose real carriers often hop as small polarons."}}, "run_times": {"this_property": ["r²SCAN+rVV10 single point with band energies, 6 runs (70 atoms, 18 k-points): from 8 s (bands at 2 k-points) to 91 s (bands at 287 k-points) on 16 vCPUs, summing to 4.0 min.", "BoltzTraP2, band interpolation and Boltzmann transport (70 atoms, 8 bands, 565 irreducible k-points): 5 s on 4 vCPUs (AMD EPYC).", "Together these used 64 vCPU-minutes."]}}